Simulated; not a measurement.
{"formula": "GeVF4", "space_group": "Pmn2_1", "property": "electronic permittivity and Born charges", "method": {"name": "HSE06 perturbation theory, with the ions held, on the structure from r²SCAN+U (U = 1 eV on V), in its magnetic order", "program": "dft", "known_error": "In our tests of HSE06 on 15 magnetic insulators, beside four in which it gave no value or didn't finish, the electronic permittivity was typically 6% from the measured one, and no crystal's mean error was much over 10%, except in two compounds of Eu, whose values were 20 and 51% too high."}, "notes": ["The indices and the reflectance, at normal incidence, hold well below the gap and above the vibrations, and the polarisability is by Clausius and Mossotti's relation. A single permittivity is a mean over directions, and the single index and the reflectance follow from the mean electronic permittivity. The principal indices are listed lowest first, and the birefringence is their spread.", "Tensors have x along a and y in the plane of a and b, and a Born tensor is that of the atom at its site's listed position, with a row for each direction of the field. An element's sites are numbered in the structure's order.", "The remaining notes are on the crystal's structure and ground state.", "In our tests on five chlorides and bromides, the gap in r²SCAN with a U was up to 1.5 eV too narrow. We have tested no fluoride, whose gap may be several eV too narrow.", "r²SCAN+U can choose the wrong magnetic order, or give one to a crystal that really has none."], "caution": "Some of these results are doubtful; see the notes after them.", "structure": {"cell": {"a": 5.488, "b": 5.584, "c": 5.404}, "sites": [["Ge", "2a", 0, 0.0767, 0], ["V", "2a", 0, 0.5339, 0.429], ["F", "2a", 0, 0.2733, 0.6849], ["F", "2a", 0, 0.8921, 0.3324], ["F", "4b", 0.222, 0.3295, 0.1632]], "relaxed_in": "r²SCAN+U (U = 1 eV on V)", "starting_structure": "a calculated one from the Alexandria database"}, "values": {"electronic_permittivity": 2.79, "refractive_index": 1.67, "principal_refractive_indices": [1.649, 1.669, 1.695], "birefringence": 0.046, "reflectance_below_the_gap": 0.063, "electronic_polarisability_Å3_per_formula_unit": 7.39, "electronic_permittivity_tensor": [[2.72, 0, 0], [0, 2.78, 0], [0, 0, 2.87]], "born_charges_e": [{"site": "Ge", "mean": 2.94, "tensor": [[2.24, 0, 0], [0, 2.87, -0.78], [0, -0.66, 3.71]]}, {"site": "V", "mean": 2.28, "tensor": [[2.01, 0, 0], [0, 2.59, 0.22], [0, -0.07, 2.25]]}, {"site": "F1", "mean": -1.39, "tensor": [[-0.68, 0, 0], [0, -1.48, 1.05], [0, 1.13, -2.01]]}, {"site": "F2", "mean": -1.37, "tensor": [[-0.98, 0, 0], [0, -1.39, 0.82], [0, 0.83, -1.74]]}, {"site": "F3", "mean": -1.23, "tensor": [[-1.3, -0.56, 0.01], [-0.34, -1.3, -0.34], [0.06, -0.42, -1.1]]}]}, "ground_state": {"method": "r²SCAN+U", "program": "dft", "energy_above_hull_meV_per_atom": 236, "magnetic_order": "ferromagnetic", "kind_of_order_is_decided_in_this_method": false}, "notes_on_the_results": {"notes": ["The structure's stability wasn't tested in HSE06. In r²SCAN+U a vibration at Γ is imaginary, at 54i cm⁻¹.", "The remaining notes are on the crystal's structure and ground state.", "The magnetic order is undecided, since the lowest states are too close to rank with confidence.", "The gap depends on the order: in r²SCAN+U and on the same k-points, another state, with opposed spins and no net moment, has a gap that is 0.13 eV wider."]}, "run_times": {"this_property": ["HSE06 single point (12 atoms, 36 k-points, spin-polarised): 27 s on 16 vCPUs (AMD EPYC).", "HSE06 DFPT permittivity and Born charges with their ground state (12 atoms, 36 k-points, further k-points of its own for the field's response, spin-polarised): 6.9 min on 16 vCPUs (Intel Xeon).", "Together these used 2.0 vCPU-hours."]}}